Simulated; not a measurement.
{"formula": "KCaCrCl6", "space_group": "P-31c", "property": "electric field gradients and quadrupole couplings", "method": {"name": "r²SCAN+U+rVV10 (U = 1 eV on Cr)", "program": "dft", "known_error": "In our tests on 74 crystals, none a known magnet or with a U, 83 quadrupole couplings lay typically 10% from the measured ones, but small ones can be far off, and in four salts with nearly degenerate d orbitals Fe's Mössbauer splittings were mostly 1.6 to 3 times too large."}, "notes": ["The gradients are for atoms at rest. Vzz is the tensor's principal value of largest size. A coupling is the size of eQVzz/h, for the isotope's tabulated quadrupole moment Q (Stone, IAEA, INDC(NDS)-0833, 2021).", "The gradients are those of the magnetic state, whose order, uneven filling of the orbitals or slight distortion can give a site a gradient or an asymmetry that the structure's symmetry forbids. Where it makes a site's atoms differ, the largest is given. An NQR line leaves out the hyperfine field of that order, which would split it.", "The remaining notes are on the crystal's structure and ground state.", "In our tests on five chlorides and bromides, the gap in r²SCAN with a U was up to 1.5 eV too narrow.", "r²SCAN+U+rVV10 can choose the wrong magnetic order, or give one to a crystal that really has none."], "caution": "The crystal's structure or ground state is in some doubt; see the notes after the results.", "values": {"sites": {"K": {"Vzz_1e21_V_per_m2": -0.5, "asymmetry": 0.0, "isotope": "39K", "quadrupole_coupling_size_MHz": 0.724, "highest_NQR_line_MHz": 0.362}, "Ca": {"Vzz_1e21_V_per_m2": 1.44, "asymmetry": 0.0, "isotope": "43Ca", "quadrupole_coupling_size_MHz": 1.42, "highest_NQR_line_MHz": 0.305}, "Cr": {"Vzz_1e21_V_per_m2": -0.138, "asymmetry": 0.0, "isotope": "53Cr", "quadrupole_coupling_size_MHz": 0.501, "highest_NQR_line_MHz": 0.251}, "Cl": {"Vzz_1e21_V_per_m2": 11.3, "asymmetry": 0.39, "Vzz_axis": "towards a neighbouring Cr", "isotope": "35Cl", "quadrupole_coupling_size_MHz": 22.3, "highest_NQR_line_MHz": 11.4}}}, "structure": {"cell": {"a": 6.688, "c": 12.854}, "sites": [["K", "2b", 0, 0, 0], ["Ca", "2c", "1/3", "2/3", 0.25], ["Cr", "2d", "2/3", "1/3", 0.25], ["Cl", "12i", 0.0398, 0.3871, 0.642]], "relaxed_in": "r²SCAN+U+rVV10 (U = 1 eV on Cr)", "starting_structure": "a calculated one from the Alexandria database"}, "ground_state": {"method": "r²SCAN+U+rVV10", "program": "dft", "energy_above_hull_meV_per_atom": 28, "magnetic_order": "ferromagnetic", "kind_of_order_is_decided_in_this_method": false}, "notes_on_the_results": {"notes": ["By Löwdin's projections, Cl's p orbital along the axis of Vzz holds 1.72 electrons, and the two across it 1.90 each on average. These counts move charge from anions to cations, so they compare only between sites with like neighbours, and to about 0.03 electron. In our tests an imbalance of under 0.2 electron followed the gradient poorly.", "The remaining notes are on the crystal's structure and ground state.", "The magnetic order is undecided, since the lowest states are too close to rank with confidence."]}, "run_times": {"this_property": ["r²SCAN+U+rVV10 single point with electric field gradients (18 atoms, 108 k-points, spin-polarised): 36 s on 16 vCPUs (Intel Xeon).", "r²SCAN+U+rVV10 single point (18 atoms, 108 k-points, spin-polarised): 57 s on 16 vCPUs (Intel Xeon).", "Together these used 25 vCPU-minutes."]}}